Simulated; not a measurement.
{"series": "Monolayers with La as an adatom", "what_changes": "the host", "about": "These values are gathered from the members' own records, and the series may have further members that aren't given here. A pair of members is compared in the methods that have both. The methods disagree on it if two put it in opposite orders, each by more than any stated margin, and it's otherwise too close to tell if one is within that margin. Signs are counted likewise. A percentage is null where the mean size is within the margin. Agreement between methods doesn't show that they're right.", "quantities": [{"quantity": "the neutral defect's formation energy, with every element from its own phase, in eV", "methods_and_checks": ["Plane-wave DFT, of single defects or pairs in free-standing monolayers, in cells of 72 to 252 sites at Γ, with no spin–orbit coupling. Each charge's lowest shape and spin was searched for, and charged cells are corrected to a lone defect. HSE06, r²SCAN+rVV10 and rev-vdW-DF2 are relaxed on their own lattices. The screened hybrid, whose exact exchange follows the sheet's screening, is a single point on HSE06's structure. X_Y is X on a site of Y, v a vacancy, ad an adatom and i an interstitial. The levels missed their lab check, by about 15% of the gap against 12 that were measured on substrates, and ordered those no better than chance. HSE06's type of doping was right in 24 of 26 cases. No formation energy was checked against a measurement."], "members": [{"member": "La_ad in MoS₂", "note": "At the charge 0, r²SCAN+rVV10 has another shape or spin than HSE06, and rev-vdW-DF2 starts from that.", "HSE06": 1.3, "r²SCAN+rVV10": 1.11, "rev-vdW-DF2": 1.2}, {"member": "La_ad in WS₂", "note": "The defect overlaps its images, so this value depends on the cell's size. In r²SCAN+rVV10 it moves by +0.14 eV from Γ to the zone's boundary.", "HSE06": 2.0, "r²SCAN+rVV10": 1.78, "rev-vdW-DF2": 1.9}, {"member": "La_ad in WSe₂", "note": "At the charge 0 the same atoms were 0.3 eV lower as another defect, in HSE06, which isn't counted.", "HSE06": 2.31, "r²SCAN+rVV10": 2.13, "rev-vdW-DF2": 2.24}, {"member": "La_ad in MoSe₂", "HSE06": 1.67, "r²SCAN+rVV10": 1.56, "rev-vdW-DF2": 1.79}, {"member": "La_ad in MoTe₂", "HSE06": 1.57, "r²SCAN+rVV10": 1.58, "rev-vdW-DF2": 1.9}, {"member": "La_ad in h-BN", "HSE06": 3.29, "r²SCAN+rVV10": 3.14, "rev-vdW-DF2": 3.3}, {"member": "La_ad in SnS₂", "note": "A carrier spreads over the cell, so this value depends on the cell's size. In r²SCAN+rVV10 it moves by +0.22 eV from Γ to the zone's boundary.", "HSE06": -2.01, "r²SCAN+rVV10": -2.12, "rev-vdW-DF2": -2.38}], "agreement": {"margin": 0.1, "all methods": {"on_each_member's_sign": {"agree": 7, "disagree": 0}, "on_each_pair's_order": {"agree": 19, "disagree": 0, "too_close_to_tell": 2}}, "r²SCAN+rVV10 against HSE06": {"on_each_member's_sign": {"agree": 7, "disagree": 0}, "on_each_pair's_order": {"agree": 20, "disagree": 0, "too_close_to_tell": 1}, "mean_difference": -0.136, "mean_absolute_difference_as_percent_of_the_mean_size": 6.9, "mean_absolute_difference_in_changes_between_members_as_percent_of_their_mean_size": 5.0}, "rev-vdW-DF2 against HSE06": {"on_each_member's_sign": {"agree": 7, "disagree": 0}, "on_each_pair's_order": {"agree": 19, "disagree": 0, "too_close_to_tell": 2}, "mean_difference": -0.0257, "mean_absolute_difference_as_percent_of_the_mean_size": 7.8, "mean_absolute_difference_in_changes_between_members_as_percent_of_their_mean_size": 14.4}}}, {"quantity": "the (+1/0) level, in eV above the middle of each method's own gap", "methods_and_checks": ["Plane-wave DFT, of single defects or pairs in free-standing monolayers, in cells of 72 to 252 sites at Γ, with no spin–orbit coupling. Each charge's lowest shape and spin was searched for, and charged cells are corrected to a lone defect. HSE06, r²SCAN+rVV10 and rev-vdW-DF2 are relaxed on their own lattices. The screened hybrid, whose exact exchange follows the sheet's screening, is a single point on HSE06's structure. X_Y is X on a site of Y, v a vacancy, ad an adatom and i an interstitial. The levels missed their lab check, by about 15% of the gap against 12 that were measured on substrates, and ordered those no better than chance. HSE06's type of doping was right in 24 of 26 cases. No formation energy was checked against a measurement."], "members": [{"member": "La_ad in MoS₂", "note": "HSE06's gap is 2.22 eV. At the charge 0, r²SCAN+rVV10 has another shape or spin than HSE06, and rev-vdW-DF2 starts from that.", "HSE06": 0.58, "screened hybrid": 0.59, "r²SCAN+rVV10": 0.49, "rev-vdW-DF2": 0.29}, {"member": "La_ad in WS₂", "note": "HSE06's gap is 2.36 eV. The defect overlaps its images, so this value depends on the cell's size. In r²SCAN+rVV10 it moves by +0.13 eV from Γ to the zone's boundary.", "HSE06": 0.68, "screened hybrid": 0.66, "r²SCAN+rVV10": 0.55, "rev-vdW-DF2": 0.38}, {"member": "La_ad in WSe₂", "note": "HSE06's gap is 2.08 eV. At the charge 0 the same atoms were 0.3 eV lower as another defect, in HSE06, which isn't counted.", "HSE06": 0.49, "screened hybrid": 0.47, "r²SCAN+rVV10": 0.38, "rev-vdW-DF2": 0.18}, {"member": "La_ad in MoSe₂", "note": "HSE06's gap is 1.98 eV.", "HSE06": 0.37, "screened hybrid": 0.41, "r²SCAN+rVV10": 0.36, "rev-vdW-DF2": 0.26}, {"member": "La_ad in MoTe₂", "note": "HSE06's gap is 1.57 eV.", "HSE06": 0.14, "screened hybrid": 0.23, "r²SCAN+rVV10": 0.2, "rev-vdW-DF2": 0.21}, {"member": "La_ad in h-BN", "note": "HSE06's gap is 5.67 eV.", "HSE06": -0.16, "screened hybrid": 0.08, "r²SCAN+rVV10": -0.53, "rev-vdW-DF2": -0.4}, {"member": "La_ad in SnS₂", "note": "HSE06's gap is 2.52 eV. A carrier spreads over the cell, so this is a shallow, band-like level whose depth is mostly set by the cell's size, above all in the screened hybrid. In r²SCAN+rVV10 it moves by +0.18 eV from Γ to the zone's boundary.", "HSE06": 0.85, "screened hybrid": 0.92, "r²SCAN+rVV10": 0.61, "rev-vdW-DF2": 0.39}], "agreement": {"margin": 0.1, "all methods": {"on_each_member's_sign": {"agree": 6, "disagree": 0, "too_close_to_tell": 1}, "on_each_pair's_order": {"agree": 12, "disagree": 0, "too_close_to_tell": 9}}, "screened hybrid against HSE06": {"on_each_member's_sign": {"agree": 6, "disagree": 0, "too_close_to_tell": 1}, "on_each_pair's_order": {"agree": 18, "disagree": 0, "too_close_to_tell": 3}, "mean_difference": 0.0586, "mean_absolute_difference_as_percent_of_the_mean_size": 15.0, "mean_absolute_difference_in_changes_between_members_as_percent_of_their_mean_size": 24.5}, "r²SCAN+rVV10 against HSE06": {"on_each_member's_sign": {"agree": 7, "disagree": 0}, "on_each_pair's_order": {"agree": 17, "disagree": 0, "too_close_to_tell": 4}, "mean_difference": -0.127, "mean_absolute_difference_as_percent_of_the_mean_size": 30.9, "mean_absolute_difference_in_changes_between_members_as_percent_of_their_mean_size": 41.4}, "rev-vdW-DF2 against HSE06": {"on_each_member's_sign": {"agree": 7, "disagree": 0}, "on_each_pair's_order": {"agree": 12, "disagree": 0, "too_close_to_tell": 9}, "mean_difference": -0.234, "mean_absolute_difference_as_percent_of_the_mean_size": 54.4, "mean_absolute_difference_in_changes_between_members_as_percent_of_their_mean_size": 47.5}}}, {"quantity": "the (0/-1) level, in eV above the middle of each method's own gap", "methods_and_checks": ["Plane-wave DFT, of single defects or pairs in free-standing monolayers, in cells of 72 to 252 sites at Γ, with no spin–orbit coupling. Each charge's lowest shape and spin was searched for, and charged cells are corrected to a lone defect. HSE06, r²SCAN+rVV10 and rev-vdW-DF2 are relaxed on their own lattices. The screened hybrid, whose exact exchange follows the sheet's screening, is a single point on HSE06's structure. X_Y is X on a site of Y, v a vacancy, ad an adatom and i an interstitial. The levels missed their lab check, by about 15% of the gap against 12 that were measured on substrates, and ordered those no better than chance. HSE06's type of doping was right in 24 of 26 cases. No formation energy was checked against a measurement."], "members": [{"member": "La_ad in MoS₂", "note": "HSE06's gap is 2.22 eV. At the charge 0, r²SCAN+rVV10 has another shape or spin than HSE06, and rev-vdW-DF2 starts from that.", "HSE06": 1.4, "screened hybrid": 1.3, "r²SCAN+rVV10": 1.17, "rev-vdW-DF2": 1.06}, {"member": "La_ad in WS₂", "note": "HSE06's gap is 2.36 eV.", "HSE06": 1.66, "screened hybrid": 1.59, "r²SCAN+rVV10": 1.48, "rev-vdW-DF2": 1.2}, {"member": "La_ad in WSe₂", "note": "HSE06's gap is 2.08 eV. In HSE06 electrons reach far into the cell's vacuum, so that state may not be bound. At the charge -1, r²SCAN+rVV10 has another shape or spin than HSE06, and rev-vdW-DF2 starts from that. At the charge -1 the carrier is lower when spread over the cell in r²SCAN+rVV10, where a higher state that holds it is counted. At the charge 0 the same atoms were 0.3 eV lower as another defect, in HSE06, which isn't counted.", "HSE06": 1.41, "screened hybrid": 1.38, "r²SCAN+rVV10": 1.33, "rev-vdW-DF2": 1.13}, {"member": "La_ad in MoSe₂", "note": "HSE06's gap is 1.98 eV. In HSE06 and the screened hybrid the perfect sheet's own level for trapped electrons is deeper than this one or within 0.2 eV of it, so in this step the defect holds them little better, if at all. At the charge -1, r²SCAN+rVV10 has another shape or spin than HSE06, and rev-vdW-DF2 starts from that.", "HSE06": 1.16, "screened hybrid": 1.22, "r²SCAN+rVV10": 1.11, "rev-vdW-DF2": 0.87}, {"member": "La_ad in MoTe₂", "note": "HSE06's gap is 1.57 eV. In HSE06 and the screened hybrid the perfect sheet's own level for trapped electrons is deeper than this one or within 0.2 eV of it, so in this step the defect holds them little better, if at all.", "HSE06": 0.74, "screened hybrid": 0.87, "r²SCAN+rVV10": 0.8, "rev-vdW-DF2": 0.81}, {"member": "La_ad in h-BN", "note": "HSE06's gap is 5.67 eV. In HSE06, the screened hybrid, r²SCAN+rVV10, rev-vdW-DF2 and r²SCAN+rVV10 with spin–orbit coupling electrons reach far into the cell's vacuum, so that state may not be bound.", "HSE06": 2.75, "screened hybrid": 3.03, "r²SCAN+rVV10": 2.43, "rev-vdW-DF2": 2.3}, {"member": "La_ad in SnS₂", "note": "HSE06's gap is 2.52 eV. A carrier spreads over the cell at one of the two charges, so this value depends on the cell's size.", "HSE06": 1.41, "screened hybrid": 1.41}], "agreement": {"margin": 0.1, "all methods": {"on_each_member's_sign": {"agree": 7, "disagree": 0}, "on_each_pair's_order": {"agree": 15, "disagree": 0, "too_close_to_tell": 6}}, "screened hybrid against HSE06": {"on_each_member's_sign": {"agree": 7, "disagree": 0}, "on_each_pair's_order": {"agree": 17, "disagree": 0, "too_close_to_tell": 4}, "mean_difference": 0.0386, "mean_absolute_difference_as_percent_of_the_mean_size": 6.4, "mean_absolute_difference_in_changes_between_members_as_percent_of_their_mean_size": 23.2}, "r²SCAN+rVV10 against HSE06": {"on_each_member's_sign": {"agree": 6, "disagree": 0}, "on_each_pair's_order": {"agree": 13, "disagree": 0, "too_close_to_tell": 2}, "mean_difference": -0.133, "mean_absolute_difference_as_percent_of_the_mean_size": 10.1, "mean_absolute_difference_in_changes_between_members_as_percent_of_their_mean_size": 22.0}, "rev-vdW-DF2 against HSE06": {"on_each_member's_sign": {"agree": 6, "disagree": 0}, "on_each_pair's_order": {"agree": 12, "disagree": 0, "too_close_to_tell": 3}, "mean_difference": -0.292, "mean_absolute_difference_as_percent_of_the_mean_size": 20.7, "mean_absolute_difference_in_changes_between_members_as_percent_of_their_mean_size": 27.8}}}]}